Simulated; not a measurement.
{"formula": "ScPd8Bi2", "space_group": "Immm", "property": "orbital make-up of the electronic states", "method": {"name": "r²SCAN, with Löwdin's projections of the states", "program": "our DFT code", "known_error": "In our tests on 61 crystals, our DFT code and VASP agreed within 0.05 eV on a centre and 1 point on a share nine times in ten, but another choice of orbitals often changes a share by 10 to 60% of itself, and typically moves a centre by 0.1 eV, or by 0.3 for an early metal's d and 0.7 for a metal's p."}, "notes": ["Our DFT code projects the states on free atoms' orbitals, made orthogonal by Löwdin's method, and our own script averages over energy, so counts and shares are approximate.", "A shell's centre is the mean energy of the middle 80% of its filled states, over all its element's atoms, and its marks are the means around their 10% and 90% points. Its count includes its share of the bonds, so a formally empty shell has one too.", "Energies are from the Fermi level, and states are counted down to −12 eV, or −17 for Sc 3d, Bi 6s and Bi 6p. A shell may have gaps between its marks, so its centre is a mean and needn't be a level. Weight in a distant band can pull a mark far out, and the centre too.", "Densities of states are of both spins, and are converged to about 5%, except beside narrow peaks and in dips. Those at the Fermi level are averaged over about 0.1 eV, so beside a steep edge they take in its tail.", "The rest of the states lies in shells that aren't named, such as most elements' outer s, or in no orbital, as between the atoms. Most metals' empty p shells aren't projected on, so their neighbours' counts and shares take in part of that weight.", "The d shell of Sc is wide enough to take in part of the neighbours' states, so its weight in the filled states and at the Fermi level can be too high.", "These states are calculated without spin–orbit coupling, which would split Bi 6p."], "structure": {"cell": {"a": 3.974, "b": 7.922, "c": 12.331}, "sites": [["Sc", "2a", 0, 0, 0], ["Pd", "4h", 0, 0.2476, 0.5], ["Pd", "4j", 0.5, 0, 0.1562], ["Pd", "8l", 0, 0.2519, 0.1648], ["Bi", "4i", 0, 0, 0.3388]], "relaxed_in": "r²SCAN", "starting_structure": "a calculated one from the Alexandria database"}, "values": {"filled_shells": {"Sc 3d": {"electrons_per_atom": 1.6, "centre_eV": -2.85, "lower_mark_eV": -4.7, "upper_mark_eV": -0.7}, "Pd 4d": {"electrons_per_atom": 9.4, "centre_eV": -2.91, "lower_mark_eV": -4.6, "upper_mark_eV": -1.3}, "Bi 6s": {"electrons_per_atom": 1.7, "centre_eV": -11.47, "lower_mark_eV": -12.4, "upper_mark_eV": -4.2}, "Bi 6p": {"electrons_per_atom": 3.1, "centre_eV": -4.0, "lower_mark_eV": -5.8, "upper_mark_eV": -0.8}}, "states_at_the_fermi_level_per_eV_per_atom": 0.33, "mean_states_per_eV_per_atom_in_ranges_from_the_fermi_level": {"−1.5 to 0 eV": 0.71, "−0.3 to 0 eV": 0.31, "0 to 0.3 eV": 0.39, "0 to 1.5 eV": 0.41}, "shares_at_the_fermi_level_percent": {"Pd 4d": 42, "Bi 6p": 22, "Sc 3d": 9, "Bi 6s": 4, "the rest": 23}, "states_at_the_fermi_level_per_eV_per_atom_of_its_element": {"Sc 3d": 0.33, "Pd 4d": 0.19, "Bi 6s": 0.069, "Bi 6p": 0.41}}, "ground_state": {"method": "r²SCAN", "program": "our DFT code", "energy_above_hull_meV_per_atom": 31, "magnetic_order": "none"}, "notes_on_the_results": {"notes": ["Within 1.5 eV of the Fermi level the density of states, per eV and atom and averaged over about 0.1 eV, is highest (1.50) at the lower end of that range. Within 1.5 eV of the Fermi level it is lowest (0.30) at −0.15 eV."]}, "run_times": {"this_property": ["Our DFT code, r²SCAN single point with density of states (11 atoms, 10×10×10 k-mesh, 19×19×19 k-mesh for the density of states): 2.0 min on 16 vCPUs (AMD EPYC)."]}}